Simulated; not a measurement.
{"formula": "EuVO4", "space_group": "I4_1/amd", "property": "relaxed structure and ground state", "method": {"name": "LDA", "program": "dft", "in_general": "The crystal is relaxed with density functional theory in a plane-wave PAW code, using LDA, the local density approximation, with spin. DFT starts from a learned potential's guess (PET-MAD or PET-OMat) where that lies near the starting structure, and from the starting structure too where the guess goes far. A few collinear magnetic orders are tried wherever a moment survives, and the relaxation keeps the starting symmetry unless such an order lowers it. All this is at 0 K, for perfectly ordered crystals, without zero-point energy, spin–orbit coupling, a Hubbard U or long-range dispersion forces.", "caveats": ["The ground state's runs didn't search the filling of the open d or f shell, so a state of lower energy, perhaps with a gap, may have been missed.", "Its PAW files were made for PBE, and in tests two programs' LDA formation energies typically differed by 0.01 eV per atom, and by 0.02 in oxides."]}, "notes": ["Eu's 4f electrons are in the valence. Functionals often place such levels poorly, and we haven't tested LDA on them."], "caution": "Some of these results are doubtful; see the notes after them.", "structure": {"origin_choice": 2, "cell": {"a": 7.145, "c": 6.261}, "sites": [["Eu", "4a", 0, 0.75, 0.125], ["V", "4b", 0, 0.25, 0.375], ["O", "16h", 0, 0.0669, 0.2023]], "relaxed_in": "LDA", "starting_structure": "a calculated one from the Materials Project", "before_relaxation": {"space_group": "I4_1/amd", "origin_choice": 2, "cell": {"a": 7.295, "c": 6.402}, "sites": [["Eu", "4a", 0, 0.75, 0.125], ["V", "4b", 0, 0.25, 0.375], ["O", "16h", 0, 0.0685, 0.2043]]}}, "values": {"volume_Å3_per_atom": 13.32, "density_g_per_cm3": 5.55, "formation_energy_eV_per_atom": -3.048, "band_gap_eV": 0.0, "magnetic_order": "ferromagnetic", "net_spin_moment_μB_per_formula_unit": 6.0, "largest_atomic_spin_moment_μB": 5.92}, "notes_on_the_results": {"notes": ["Relaxed EuVO₄: space group I4_1/amd, 12 atoms in the primitive cell, 13.32 Å³ per atom, 5.55 g/cm³", "Neighbours: Eu has 8 O (4 at 2.32 and 4 at 2.43 Å) [distorted EuO₈ triangular dodecahedron]. V has 4 O at 1.70 Å [VO₄ tetrahedron, angles 101 to 114°]. O has 1 V at 1.70 Å and 2 Eu at 2.32 and 2.43 Å. The shortest Eu–V distance is 3.13 Å, Eu–Eu 3.90 Å and V–V 3.90 Å.", "Formation energy: −3.048 eV per atom, from bcc Eu (space group Im-3m, antiferromagnetic in LDA), bcc V (space group Im-3m) and O₂ molecules.", "A moment of about 6 μB marks Eu as trivalent, or nearly so. The real trivalent ion has no moment in its ground state, since its orbital moment, which is left out here, cancels its spin. Functionals also tend to put its one empty majority-spin 4f level too low, which can make a gap far too narrow.", "Magnetism: ferromagnetic, with a net moment of 6.00 μB per formula unit (μ₀M = 0.875 T). The moments within atomic spheres, whose radii are about 0.4 of each atom's shortest bond and so grow with it, are Eu 5.92, O −0.04 μB.", "This is the lowest state found from 15 collinear starts. On the structure relaxed from parallel spins, rougher runs with fewer k-points give the states these energies in meV per Eu, by the share of Eu–Eu pairs that are opposed: parallel, 0; 1/4 at 3.90 Å, 1/4 at 5.90 Å and half at 7.14 Å, +16.8; 1/4 at 3.90 Å, 3/4 at 5.90 Å and half at 7.14 Å, +24; half at 3.90 Å, half at 5.90 Å and none at 7.14 Å, +34; all at 3.90 Å, all at 5.90 Å and none at 7.14 Å, +56. With each relaxed and with the full k-points, the best other state of short period lies 23 meV per Eu higher. An order that turns over less often, as with two layers up and two down, or unevenly, as with one spin in four, lies closer to parallel spins, at +15.9 meV per Eu with the full k-points, but isn't counted as the best other state. The list leaves out further states, from +45 up.", "Band gap (LDA): none, so it is a metal. The density of states at the Fermi level, averaged over about 0.1 eV, is 2.04 per eV per atom. Its spin polarisation is 100%, in favour of the majority spin. It is a half-metal: the minority spin has a gap of 3.16 eV, with the Fermi level 0.87 eV above the gap's lower edge."], "on_the_method": {"caveats": ["A moment of about 6 μB marks Eu as trivalent, or nearly so. The real trivalent ion has no moment in its ground state, since its orbital moment, which is left out here, cancels its spin. Functionals also tend to put its one empty majority-spin 4f level too low, which can make a gap far too narrow."]}}, "run_times": {"this_calculation": ["LDA single point, 15 runs (spin-polarised): from 7 s (12 atoms, 72 k-points, light settings) to 24 s (24 atoms, 54 k-points, light settings) on 4 vCPUs (Intel Xeon), summing to 3.1 min.", "LDA single point, 7 runs (spin-polarised): from 8 s (24 atoms, 64 k-points, light settings) to 33 s (48 atoms, 144 k-points) on 16 vCPUs, summing to 2.2 min.", "LDA relaxation, 5 runs (spin-polarised): from 9 s (12 atoms, 576 k-points, 2 steps) to 54 s (12 atoms, 256 k-points, 9 steps) on 16 vCPUs, summing to 2.5 min.", "LDA single point with band energies (12 atoms, 576 k-points, bands at 146 k-points, spin-polarised): 11 s on 16 vCPUs (Intel Xeon).", "LDA single point with band energies (12 atoms, 576 k-points, bands at 9 k-points, spin-polarised): 16 s on 4 vCPUs (Intel Xeon).", "Together these used 92 vCPU-minutes."]}}